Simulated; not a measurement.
{"series": "Ions by the loss of acac from MF(acac), in the gas", "what_changes": "the central atom, M", "about": "These values are gathered from the members' own records, and the series may have further members that aren't given here. A pair of members is compared in the methods that have both. The methods disagree on it if two put it in opposite orders, each by more than any stated margin, and it's otherwise too close to tell if one is within that margin. Signs are counted likewise. A percentage is null where the mean size is within the margin. Agreement between methods doesn't show that they're right.", "quantities": [{"quantity": "the threshold at 0 K of dissociative attachment, with the electron on what is lost, in eV", "methods_and_checks": ["A threshold is the least energy that an electron has to bring for the parts at rest, with no barrier or resonance calculated, and a negative one means that the step gives out energy. Single points in PySCF, in a triple-zeta basis with diffuse functions (quadruple zeta for CCSD(T)), on ωB97X-D3(BJ) structures, with a shared spin–orbit shift and, unless the value is vertical, zero-point energy. A member may never have been made. Each ion has the lowest form that any start reached. Other isomers weren't searched for, and may lie lower. Thresholds of attachment aren't checked against measurements."], "members": [{"member": "e⁻ + NiF(acac) → NiF + acac⁻", "note": "In r²SCAN-D4, NiF slid away from the electronic state that it started in.", "ωB97M-V": 1.48, "PBE0-D3(BJ)": 1.67, "r²SCAN-D4": 1.83, "B2GP-PLYP-D3(BJ)": 1.21}, {"member": "e⁻ + PdF(acac) → PdF + acac⁻", "ωB97M-V": -0.15, "PBE0-D3(BJ)": 0.09, "r²SCAN-D4": 0.5, "B2GP-PLYP-D3(BJ)": 0.05}, {"member": "e⁻ + PtF(acac) → PtF + acac⁻", "ωB97M-V": 0.89, "PBE0-D3(BJ)": 1.14, "r²SCAN-D4": 1.47, "B2GP-PLYP-D3(BJ)": 1.13}, {"member": "e⁻ + ZnF(acac) → ZnF + acac⁻", "ωB97M-V": 1.36, "PBE0-D3(BJ)": 1.29, "r²SCAN-D4": 1.29, "B2GP-PLYP-D3(BJ)": 1.38}], "agreement": {"margin": 0.05, "all methods": {"on_each_member's_sign": {"agree": 3, "disagree": 1}, "on_each_pair's_order": {"agree": 4, "disagree": 2}}, "PBE0-D3(BJ) against ωB97M-V": {"on_each_member's_sign": {"agree": 3, "disagree": 1}, "on_each_pair's_order": {"agree": 6, "disagree": 0}, "mean_difference": 0.152, "mean_absolute_difference_as_percent_of_the_mean_size": 19.3, "mean_absolute_difference_in_changes_between_members_as_percent_of_their_mean_size": 18.8}, "r²SCAN-D4 against ωB97M-V": {"on_each_member's_sign": {"agree": 3, "disagree": 1}, "on_each_pair's_order": {"agree": 5, "disagree": 1}, "mean_difference": 0.378, "mean_absolute_difference_as_percent_of_the_mean_size": 42.5, "mean_absolute_difference_in_changes_between_members_as_percent_of_their_mean_size": 44.6}, "B2GP-PLYP-D3(BJ) against ωB97M-V": {"on_each_member's_sign": {"agree": 3, "disagree": 0, "too_close_to_tell": 1}, "on_each_pair's_order": {"agree": 5, "disagree": 1}, "mean_difference": 0.0475, "mean_absolute_difference_as_percent_of_the_mean_size": 18.8, "mean_absolute_difference_in_changes_between_members_as_percent_of_their_mean_size": 31.9}}}, {"quantity": "the threshold at 0 K of dissociative ionisation, in eV", "methods_and_checks": ["A threshold is the least energy that an electron has to bring for the parts at rest, with no barrier or resonance calculated, and a negative one means that the step gives out energy. Single points in PySCF, in a triple-zeta basis with diffuse functions (quadruple zeta for CCSD(T)), on ωB97X-D3(BJ) structures, with a shared spin–orbit shift and, unless the value is vertical, zero-point energy. A member may never have been made. Each ion has the lowest form that any start reached. Other isomers weren't searched for, and may lie lower. The check that follows covers only the members that are marked as within it. On 16 measured thresholds of dissociative ionisation (of halomethanes, three hydrides and three carbonyls), ωB97M-V is off by a mean of 0.25 eV (2.1%), which passes the limit of 3% that was set beforehand, as do its trends."], "members": [{"member": "e⁻ + NiF(acac) → NiF⁺ + acac + 2 e⁻", "ωB97M-V": 13.41, "PBE0-D3(BJ)": 13.46, "r²SCAN-D4": 13.69, "B2GP-PLYP-D3(BJ)": 13.63}, {"member": "e⁻ + PtF(acac) → PtF⁺ + acac + 2 e⁻", "note": "The spin–orbit shift, which is only rough for a transition metal's ions, is 0.30 eV for this value. The singlet of PtF⁺ lies too close to its triplet to be sure of its spin.", "ωB97M-V": 13.47, "PBE0-D3(BJ)": 13.68, "r²SCAN-D4": 13.97, "B2GP-PLYP-D3(BJ)": 13.89}, {"member": "e⁻ + ZnF(acac) → ZnF⁺ + acac + 2 e⁻", "ωB97M-V": 13.45, "PBE0-D3(BJ)": 13.48, "r²SCAN-D4": 13.66, "B2GP-PLYP-D3(BJ)": 13.62}], "agreement": {"margin": 0.05, "all methods": {"on_each_member's_sign": {"agree": 3, "disagree": 0}, "on_each_pair's_order": {"agree": 1, "disagree": 0, "too_close_to_tell": 2}}, "PBE0-D3(BJ) against ωB97M-V": {"on_each_member's_sign": {"agree": 3, "disagree": 0}, "on_each_pair's_order": {"agree": 1, "disagree": 0, "too_close_to_tell": 2}, "mean_difference": 0.0967, "mean_absolute_difference_as_percent_of_the_mean_size": 0.7, "mean_absolute_difference_in_changes_between_members_as_percent_of_their_mean_size": null}, "r²SCAN-D4 against ωB97M-V": {"on_each_member's_sign": {"agree": 3, "disagree": 0}, "on_each_pair's_order": {"agree": 1, "disagree": 0, "too_close_to_tell": 2}, "mean_difference": 0.33, "mean_absolute_difference_as_percent_of_the_mean_size": 2.5, "mean_absolute_difference_in_changes_between_members_as_percent_of_their_mean_size": null}, "B2GP-PLYP-D3(BJ) against ωB97M-V": {"on_each_member's_sign": {"agree": 3, "disagree": 0}, "on_each_pair's_order": {"agree": 1, "disagree": 0, "too_close_to_tell": 2}, "mean_difference": 0.27, "mean_absolute_difference_as_percent_of_the_mean_size": 2.0, "mean_absolute_difference_in_changes_between_members_as_percent_of_their_mean_size": null}}}, {"quantity": "the threshold at 0 K of dissociative attachment, with the electron on what remains, in eV", "methods_and_checks": ["A threshold is the least energy that an electron has to bring for the parts at rest, with no barrier or resonance calculated, and a negative one means that the step gives out energy. Single points in PySCF, in a triple-zeta basis with diffuse functions (quadruple zeta for CCSD(T)), on ωB97X-D3(BJ) structures, with a shared spin–orbit shift and, unless the value is vertical, zero-point energy. A member may never have been made. Each ion has the lowest form that any start reached. Other isomers weren't searched for, and may lie lower. Thresholds of attachment aren't checked against measurements."], "members": [{"member": "e⁻ + NiF(acac) → NiF⁻ + acac", "note": "The methods disagree on the spin of NiF⁻: the singlet is lower in B2GP-PLYP-D3(BJ), by up to 0.20 eV. The relaxed NiF⁻ is taken as the triplet in every method. In ωB97M-V, NiF⁻ slid away from the electronic state that it started in.", "ωB97M-V": 2.76, "PBE0-D3(BJ)": 2.83, "r²SCAN-D4": 2.9, "B2GP-PLYP-D3(BJ)": 3.06}, {"member": "e⁻ + PtF(acac) → PtF⁻ + acac", "ωB97M-V": 1.55, "PBE0-D3(BJ)": 1.6, "r²SCAN-D4": 1.65, "B2GP-PLYP-D3(BJ)": 1.56}, {"member": "e⁻ + ZnF(acac) → ZnF⁻ + acac", "ωB97M-V": 2.1, "PBE0-D3(BJ)": 2.1, "r²SCAN-D4": 2.12, "B2GP-PLYP-D3(BJ)": 2.28}], "agreement": {"margin": 0.05, "all methods": {"on_each_member's_sign": {"agree": 3, "disagree": 0}, "on_each_pair's_order": {"agree": 3, "disagree": 0}}, "PBE0-D3(BJ) against ωB97M-V": {"on_each_member's_sign": {"agree": 3, "disagree": 0}, "on_each_pair's_order": {"agree": 3, "disagree": 0}, "mean_difference": 0.04, "mean_absolute_difference_as_percent_of_the_mean_size": 1.9, "mean_absolute_difference_in_changes_between_members_as_percent_of_their_mean_size": 5.8}, "r²SCAN-D4 against ωB97M-V": {"on_each_member's_sign": {"agree": 3, "disagree": 0}, "on_each_pair's_order": {"agree": 3, "disagree": 0}, "mean_difference": 0.0867, "mean_absolute_difference_as_percent_of_the_mean_size": 4.1, "mean_absolute_difference_in_changes_between_members_as_percent_of_their_mean_size": 9.9}, "B2GP-PLYP-D3(BJ) against ωB97M-V": {"on_each_member's_sign": {"agree": 3, "disagree": 0}, "on_each_pair's_order": {"agree": 3, "disagree": 0}, "mean_difference": 0.163, "mean_absolute_difference_as_percent_of_the_mean_size": 7.6, "mean_absolute_difference_in_changes_between_members_as_percent_of_their_mean_size": 24.0}}}]}